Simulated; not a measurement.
{"formula": "YScNi2Si4", "space_group": "Amm2", "property": "optical response and colour of a metal", "method": {"name": "r²SCAN", "program": "dft", "known_error": "In our tests on 21 metals, its reflectance near 633 nm missed the measured one by 4 percentage points in the median, but by 19 to 28 in copper, TiN and AuAl₂, and in an earlier test by 38 in VN."}, "notes": ["The spectrum is that of independent particles, without local fields or spin–orbit coupling. The free electrons' damping isn't calculated, but taken as 0.1 eV. The transitions between bands are smeared by 0.1 eV, and their lifetimes, which would smooth peaks and dips, are left out.", "A reflectance is a flat surface's at normal incidence, and the colour is that of its mirror reflection in daylight. They and ε are means over polarisations. The film is free-standing and has that mean ε, and the sunlight is AM1.5G. The sphere is far smaller than the wavelength, and a value for a range is a mean over photon energy. The dip is the lowest clear local minimum from 390 to 750 nm, and its place is only rough.", "The lowest plasmon is taken as the first energy at which ε₁ rises through zero with an ε₂ under 2, or under 5 if that zero is sharp. The strongest peak of energy loss can lie far higher. Over 8 eV ε₁ often grazes zero, so the plasmon can be many eV wide, and another zero could have counted. Its energy hasn't been tested against measurement."], "values": {"unscreened_plasma_energy_of_free_electrons_eV": 4.7, "least_unscreened_plasma_energy_over_polarisations_eV": 3.95, "polarisation_of_plasmon_and_onset": "along a", "lowest_plasmon_eV": 17.39, "interband_onset_eV": null, "reflectance_percent": {"450 nm": 48, "550 nm": 51, "633 nm": 47, "650 nm": 47}, "permittivity_at_633_nm": {"ε1": 5.9, "ε2": 17}, "dip_in_reflectance": {"wavelength_nm": 660, "reflectance_percent": 47}, "interband_ε2": {"0.5 eV": 45, "0.75 eV": 23, "1 eV": 18, "1.25 eV": 17, "1.5 eV": 17, "2 eV": 18, "3 eV": 14, "5 eV": 9.8}, "colour_CIELAB": {"L*": 76, "a*": -2, "b*": 2, "C*": 2}, "sunlight_absorbed_by_an_opaque_piece_percent": 46, "daylight_through_a_10_nm_film_percent": 24, "width_of_hyperbolic_range_eV": 0.0, "absorption_of_a_small_sphere_in_water_um2_per_um3": {"400 to 700 nm": 14, "700 to 1350 nm": 7.4}, "mean_interband_ε2_from_800_to_2500_nm": 22}, "structure": {"cell": {"a": 3.888, "b": 3.882, "c": 16.385}, "sites": [["Y", "2a", 0, 0, 0], ["Sc", "2b", 0.5, 0, 0.2099], ["Ni", "2a", 0, 0, 0.7803], ["Ni", "2b", 0.5, 0, 0.429], ["Si", "2a", 0, 0, 0.3534], ["Si", "2a", 0, 0, 0.6471], ["Si", "2b", 0.5, 0, 0.5671], ["Si", "2b", 0.5, 0, 0.8525]], "relaxed_in": "r²SCAN", "starting_structure": "a calculated one from the Open Quantum Materials Database"}, "ground_state": {"method": "r²SCAN", "program": "dft", "energy_above_hull_meV_per_atom": 12, "magnetic_order": "none"}, "notes_on_the_results": {"notes": ["The free electrons' plasma energy is 4.70 eV (5.1 along a, 5.0 along b and 3.9 along c). The plasmon is given for light polarised along a, where the crystal conducts best. That polarisation's ε₁ first rises through zero at 1.77 eV, but with an ε₂ of 17 that is too damped to count as a plasmon. The lowest zero that is sharp, or has little loss, is the plasmon at 17.39 eV.", "For light polarised along a, the ε₂ of the transitions between bands is already over 1 at 0.3 eV, the lowest energy that is looked at, so no onset is given. A clear window, in which it stays under 1 just above the plasmon, is looked for only where the plasmon lies under 5 eV.", "At 633 nm, depending on the polarisation, it reflects 48% along a, 45% along b and 48% along c, a contrast of 3 points.", "The absorption of a small sphere of it in water has no strong, clear peak between 0.5 and 5 eV, but rises to 48 μm² per μm³ by 5 eV. The sphere's plasmon needs ε₁ near −3.5 and a small ε₂.", "From 3.79 eV to 5.68 eV, ε₁ is negative for one polarisation and positive for another, and that is the widest of several such stretches. But to count as hyperbolic it has to be larger in size than ε₂ in both, and no such range is 0.05 eV wide. Within that stretch it comes nearest at 4.81 eV, where ε is 0.85 + 10i along a, 1.4 + 9.2i along b and −1.5 + 9.6i along c."]}, "run_times": {"this_property": ["r²SCAN single point with independent-particle optics (8 atoms, 560 k-points, 280-point k-mesh for the optics, 96 bands, k·p interpolation between the k-points): 90 s on 4 vCPUs (AMD EPYC)."]}}